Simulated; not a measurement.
{"series": "A molecule breaks one of a surface atom's bonds (the proton's relay: none; the surface: Ge(100)-(2×1), with one F on each dimer atom; the site: 1; the bond: to *Ge (a back bond); the atom's end groups: F; the atom's bonds to the solid: 3)", "what_changes": "the etchant", "about": "These values are gathered from the members' own records, and the series may have further members that aren't given here. A pair of members is compared in the methods that have both. The methods disagree on it if two put it in opposite orders, each by more than any stated margin, and it's otherwise too close to tell if one is within that margin. Signs are counted likewise. A percentage is null where the mean size is within the margin. Agreement between methods doesn't show that they're right.", "quantities": [{"quantity": "the adsorption energy, in eV", "methods_and_checks": [{"for": ["F₂"], "about": "Plane-wave PAW DFT on slabs in VASP 6.6.1, with no zero-point terms. A learned potential proposed the structures, r²SCAN+rVV10 converged them, and any other method is a single point on those. Where 17 saddles from the same search were set against experiments, mostly for small molecules on silicon and metals, r²SCAN+rVV10's energy from the gas was off by 0.38 eV on average (70% of their mean size), and too low in 16. Against seven measured activation energies of eliminations from silanes, halodisilanes and germanes in the gas, r²SCAN+rVV10 with zero-point terms was off by 0.18 eV on average (8%), and missed our mark on the changes between like reactions (0.28 eV off, or about 100% of their mean size). On those molecules ωB97M-V (7%) and CCSD(T) (5%) met our marks. The highest step of one atom's removal didn't predict the measured activation energies of eight whole etches of Si and SiO₂, and missed our mark. Three of those, all by halogens or their atoms, had a stage for which no path to a stable product was found, and the other five were off by 0.8 eV on average (about 80%). These checks, and any counts of repeated searches, are from calculations in our DFT code, another code. The quickest 26 of 28 steps that were searched afresh in both codes had the same sort of outcome, though in one a search found only a part of the path. Their r²SCAN+rVV10 barriers and other energies differed by a mean 0.018 eV (under 2%), and by at most 0.05 eV but for two reaction energies (0.13 and 0.28 eV), whose searches probably found different products. The other 2 weren't compared. RPBE has no dispersion term, so can put a state that dispersion binds, as it does a large adsorbed molecule, far too high. The methods' agreement is therefore also counted without it."}, {"for": ["HF"], "about": "Plane-wave PAW DFT on slabs in VASP 6.6.1, with no zero-point terms. A learned potential proposed the structures, r²SCAN+rVV10 converged them, and any other method is a single point on those. Where 17 saddles from the same search were set against experiments, mostly for small molecules on silicon and metals, r²SCAN+rVV10's energy from the gas was off by 0.38 eV on average (70% of their mean size), and too low in 16. Against seven measured activation energies of eliminations from silanes, halodisilanes and germanes in the gas, r²SCAN+rVV10 with zero-point terms was off by 0.18 eV on average (8%), and missed our mark on the changes between like reactions (0.28 eV off, or about 100% of their mean size). On those molecules ωB97M-V (7%) and CCSD(T) (5%) met our marks. The highest step of one atom's removal didn't predict the measured activation energies of eight whole etches of Si and SiO₂, and missed our mark. Three of those, all by halogens or their atoms, had a stage for which no path to a stable product was found, and the other five were off by 0.8 eV on average (about 80%). These checks, and any counts of repeated searches, are from calculations in our DFT code, another code. The quickest 26 of 28 steps that were searched afresh in both codes had the same sort of outcome, though in one a search found only a part of the path. Their r²SCAN+rVV10 barriers and other energies differed by a mean 0.018 eV (under 2%), and by at most 0.05 eV but for two reaction energies (0.13 and 0.28 eV), whose searches probably found different products. The other 2 weren't compared. RPBE has no dispersion term, so can put a state that dispersion binds, as it does a large adsorbed molecule, far too high. The methods' agreement is therefore also counted without it. A value “on a cluster” is a hybrid's on the slab, corrected to the named method on a cluster that is cut from it, and so isn't independent of that hybrid's."}], "members": [{"member": "F₂", "note": "Its own record lists a doubt. A search for the etchant's first reaction there has a record of its own.", "r²SCAN+rVV10": -0.27, "HSE06-D3(BJ)": -0.04, "rev-vdW-DF2": -0.19, "RPBE": 0.18}, {"member": "HF", "r²SCAN+rVV10": -0.58, "HSE06-D3(BJ)": -0.47, "rev-vdW-DF2": -0.49, "RPBE": -0.13, "ωB97M-V on a cluster": -0.5}], "agreement": {"margin": 0.03, "all methods but RPBE and ωB97M-V on a cluster": {"on_each_member's_sign": {"agree": 2, "disagree": 0}, "on_each_pair's_order": {"agree": 1, "disagree": 0}}, "all methods": {"on_each_member's_sign": {"agree": 1, "disagree": 1}, "on_each_pair's_order": {"agree": 1, "disagree": 0}}, "HSE06-D3(BJ) against r²SCAN+rVV10": {"on_each_member's_sign": {"agree": 2, "disagree": 0}, "on_each_pair's_order": {"agree": 1, "disagree": 0}, "mean_difference": 0.17, "mean_absolute_difference_as_percent_of_the_mean_size": 40.0, "mean_absolute_difference_in_changes_between_members_as_percent_of_their_mean_size": 38.7}, "rev-vdW-DF2 against r²SCAN+rVV10": {"on_each_member's_sign": {"agree": 2, "disagree": 0}, "on_each_pair's_order": {"agree": 1, "disagree": 0}, "mean_difference": 0.085, "mean_absolute_difference_as_percent_of_the_mean_size": 20.0, "mean_absolute_difference_in_changes_between_members_as_percent_of_their_mean_size": 3.2}, "RPBE against r²SCAN+rVV10": {"on_each_member's_sign": {"agree": 1, "disagree": 1}, "on_each_pair's_order": {"agree": 1, "disagree": 0}, "mean_difference": 0.45, "mean_absolute_difference_as_percent_of_the_mean_size": 105.9, "mean_absolute_difference_in_changes_between_members_as_percent_of_their_mean_size": 0.0}}}, {"quantity": "the reaction energy, in eV", "methods_and_checks": [{"for": ["F₂"], "about": "Plane-wave PAW DFT on slabs in VASP 6.6.1, with no zero-point terms. A learned potential proposed the structures, r²SCAN+rVV10 converged them, and any other method is a single point on those. Where 17 saddles from the same search were set against experiments, mostly for small molecules on silicon and metals, r²SCAN+rVV10's energy from the gas was off by 0.38 eV on average (70% of their mean size), and too low in 16. Against seven measured activation energies of eliminations from silanes, halodisilanes and germanes in the gas, r²SCAN+rVV10 with zero-point terms was off by 0.18 eV on average (8%), and missed our mark on the changes between like reactions (0.28 eV off, or about 100% of their mean size). On those molecules ωB97M-V (7%) and CCSD(T) (5%) met our marks. The highest step of one atom's removal didn't predict the measured activation energies of eight whole etches of Si and SiO₂, and missed our mark. Three of those, all by halogens or their atoms, had a stage for which no path to a stable product was found, and the other five were off by 0.8 eV on average (about 80%). These checks, and any counts of repeated searches, are from calculations in our DFT code, another code. The quickest 26 of 28 steps that were searched afresh in both codes had the same sort of outcome, though in one a search found only a part of the path. Their r²SCAN+rVV10 barriers and other energies differed by a mean 0.018 eV (under 2%), and by at most 0.05 eV but for two reaction energies (0.13 and 0.28 eV), whose searches probably found different products. The other 2 weren't compared. RPBE has no dispersion term, so can put a state that dispersion binds, as it does a large adsorbed molecule, far too high. The methods' agreement is therefore also counted without it."}, {"for": ["HF"], "about": "Plane-wave PAW DFT on slabs in VASP 6.6.1, with no zero-point terms. A learned potential proposed the structures, r²SCAN+rVV10 converged them, and any other method is a single point on those. Where 17 saddles from the same search were set against experiments, mostly for small molecules on silicon and metals, r²SCAN+rVV10's energy from the gas was off by 0.38 eV on average (70% of their mean size), and too low in 16. Against seven measured activation energies of eliminations from silanes, halodisilanes and germanes in the gas, r²SCAN+rVV10 with zero-point terms was off by 0.18 eV on average (8%), and missed our mark on the changes between like reactions (0.28 eV off, or about 100% of their mean size). On those molecules ωB97M-V (7%) and CCSD(T) (5%) met our marks. The highest step of one atom's removal didn't predict the measured activation energies of eight whole etches of Si and SiO₂, and missed our mark. Three of those, all by halogens or their atoms, had a stage for which no path to a stable product was found, and the other five were off by 0.8 eV on average (about 80%). These checks, and any counts of repeated searches, are from calculations in our DFT code, another code. The quickest 26 of 28 steps that were searched afresh in both codes had the same sort of outcome, though in one a search found only a part of the path. Their r²SCAN+rVV10 barriers and other energies differed by a mean 0.018 eV (under 2%), and by at most 0.05 eV but for two reaction energies (0.13 and 0.28 eV), whose searches probably found different products. The other 2 weren't compared. RPBE has no dispersion term, so can put a state that dispersion binds, as it does a large adsorbed molecule, far too high. The methods' agreement is therefore also counted without it. A value “on a cluster” is a hybrid's on the slab, corrected to the named method on a cluster that is cut from it, and so isn't independent of that hybrid's."}], "members": [{"member": "F₂", "note": "Its own record lists a doubt. A search for the etchant's first reaction there has a record of its own.", "r²SCAN+rVV10": -5.81, "HSE06-D3(BJ)": -5.47, "rev-vdW-DF2": -5.49, "RPBE": -4.91}, {"member": "HF", "r²SCAN+rVV10": 0.11, "HSE06-D3(BJ)": 0.37, "rev-vdW-DF2": 0.24, "RPBE": 0.62, "ωB97M-V on a cluster": 0.23}], "agreement": {"margin": 0.03, "all methods but RPBE and ωB97M-V on a cluster": {"on_each_member's_sign": {"agree": 2, "disagree": 0}, "on_each_pair's_order": {"agree": 1, "disagree": 0}}, "all methods": {"on_each_member's_sign": {"agree": 2, "disagree": 0}, "on_each_pair's_order": {"agree": 1, "disagree": 0}}, "HSE06-D3(BJ) against r²SCAN+rVV10": {"on_each_member's_sign": {"agree": 2, "disagree": 0}, "on_each_pair's_order": {"agree": 1, "disagree": 0}, "mean_difference": 0.3, "mean_absolute_difference_as_percent_of_the_mean_size": 10.1, "mean_absolute_difference_in_changes_between_members_as_percent_of_their_mean_size": 1.4}, "rev-vdW-DF2 against r²SCAN+rVV10": {"on_each_member's_sign": {"agree": 2, "disagree": 0}, "on_each_pair's_order": {"agree": 1, "disagree": 0}, "mean_difference": 0.225, "mean_absolute_difference_as_percent_of_the_mean_size": 7.6, "mean_absolute_difference_in_changes_between_members_as_percent_of_their_mean_size": 3.2}, "RPBE against r²SCAN+rVV10": {"on_each_member's_sign": {"agree": 2, "disagree": 0}, "on_each_pair's_order": {"agree": 1, "disagree": 0}, "mean_difference": 0.705, "mean_absolute_difference_as_percent_of_the_mean_size": 23.8, "mean_absolute_difference_in_changes_between_members_as_percent_of_their_mean_size": 6.6}}}]}